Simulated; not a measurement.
{"formula": "La2Pd3Sn5", "space_group": "Ibam", "property": "electric field gradients and quadrupole couplings", "method": {"name": "r²SCAN", "program": "our DFT code", "known_error": "In our tests on 74 crystals, 83 quadrupole couplings of various elements lay typically 10% from the measured ones, and within 25% four times in five, though small ones can be far off."}, "notes": ["The gradients are for atoms at rest. Vzz is the tensor's principal value of largest size. A coupling is the size of eQVzz/h, for the isotope's tabulated quadrupole moment Q (Stone, IAEA, INDC(NDS)-0833, 2021). A site's number counts its element's sites in the structure's order.", "Spin–orbit coupling is left out, which can move the gradients at and beside Sn. In our tests it moved some heavy elements' by next to nothing, and Bi's in Bi₂Se₃ by over half."], "caution": "Some of these results are doubtful; see the notes after them.", "structure": {"cell": {"a": 10.964, "b": 12.961, "c": 6.638}, "sites": [["La", "8j", 0.2323, 0.3625, 0], ["Pd", "4a", 0, 0, 0.25], ["Pd", "8j", 0.1079, 0.638, 0], ["Sn", "4b", 0.5, 0, 0.25], ["Sn", "8g", 0, 0.2286, 0.25], ["Sn", "8j", 0.1603, 0.0954, 0]], "relaxed_in": "r²SCAN", "starting_structure": "a calculated one from the Alexandria database"}, "values": {"sites": {"La": {"Vzz_1e21_V_per_m2": -2.72, "asymmetry": 0.37, "Vzz_axis": "at 25° to its shortest bond (to Sn)", "isotope": "139La", "quadrupole_coupling_size_MHz": 13.5, "highest_NQR_line_MHz": 2.86}, "Pd1": {"Vzz_1e21_V_per_m2": -1.03, "asymmetry": 0.97, "isotope": "105Pd", "quadrupole_coupling_size_MHz": 16.5, "highest_NQR_line_MHz": 4.39}, "Pd2": {"Vzz_1e21_V_per_m2": -1.02, "asymmetry": 0.77, "isotope": "105Pd", "quadrupole_coupling_size_MHz": 16.3, "highest_NQR_line_MHz": 4.47}, "Sn1": {"Vzz_1e21_V_per_m2": -6.84, "asymmetry": 0.67}, "Sn2": {"Vzz_1e21_V_per_m2": -13.3, "asymmetry": 0.43}, "Sn3": {"Vzz_1e21_V_per_m2": -15.0, "asymmetry": 0.04}}}, "ground_state": {"method": "r²SCAN", "program": "our DFT code", "energy_above_hull_meV_per_atom": 0, "magnetic_order": "none"}, "notes_on_the_results": {"notes": ["The gradient at Pd1 and Pd2 is what is left of large parts that cancel. In our repeats of gradients over 0.3 × 10²¹ V/m² that passed our other checks, our DFT code's and VASP's sizes differed by over a quarter at 3 of 36 sites of Pd and 12 of 55 of Pt.", "At Pd1, Pd2, Sn1, Sn2 and Sn3, a coarser mesh of k-points may change the gradient by up to a quarter, or by 0.04 × 10²¹ V/m² where it is small.", "Where the asymmetry is near 1, Vzz's sign and axis say little."]}, "run_times": {"this_property": ["Our DFT code, r²SCAN single point with electric field gradients, 2 runs (20 atoms): 33 s (500 k-points) and 36 s (256 k-points) on 16 vCPUs."]}}